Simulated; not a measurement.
{"formula": "Y2FeGe2", "space_group": "C2/m", "property": "Bader charges", "method": {"name": "r²SCAN, with Bader's analysis of the density", "program": "our DFT code", "known_error": "In our tests on over 100 crystals, our DFT code's and VASP's mean charges of an element differed by 0.01 e in the median, and by about 0.3 e at most, in perchlorates, where our DFT code's match a calculation with all the electrons."}, "notes": ["Sites are numbered by element in the order of the structure's list, and are given only where an element's atoms differ by 0.05 e or more.", "A Bader charge is not an oxidation state: in a salt it's usually smaller, and in an alloy it also counts how the atoms share the space.", "Our own script averages the atoms' charges, and gives any maximum of the density on a bond between two like atoms of a non-metal or metalloid to those atoms.", "Electrons between the atoms, as in an electride, count as an atom's unless the density has a maximum there.", "The remaining notes are on the crystal's structure and ground state.", "r²SCAN puts the magnetic metals Cr, Fe and Co too low in energy beside many of their compounds, so one that has been made can seem unstable, most of all where that element is among its competing phases.", "r²SCAN can give a metal moments that are too large, or that the real one lacks, and can choose the wrong order."], "caution": "The crystal's structure or ground state is in some doubt; see the notes after the results.", "values": {"mean_charges_e": {"Y": 1.57, "Fe": -0.24, "Ge": -1.45}, "charges_of_unlike_sites_e": {"Ge1": -1.21, "Ge2": -1.68}, "mean_basin_volumes_Å3": {"Y": 16.7, "Fe": 16.8, "Ge": 25.9}}, "structure": {"cell": {"a": 10.72, "b": 4.22, "c": 10.243, "beta": 118.34}, "sites": [["Y", "4i", 0.0021, 0, 0.3295], ["Y", "4i", 0.1862, 0, 0.1067], ["Fe", "4i", 0.2777, 0, 0.6353], ["Ge", "4i", 0.3477, 0, 0.4312], ["Ge", "4i", 0.4873, 0, 0.1232]], "relaxed_in": "r²SCAN", "starting_structure": "a calculated one from the Open Quantum Materials Database"}, "ground_state": {"method": "r²SCAN", "program": "our DFT code", "energy_above_hull_meV_per_atom": 56, "magnetic_order": "antiferromagnetic"}, "notes_on_the_results": {"notes": ["The remaining notes are on the crystal's structure and ground state.", "In its magnetic order, a distortion shifts atoms by up to 0.04 Å, which is averaged out in the structure that is given."]}, "run_times": {"this_property": ["Our DFT code, r²SCAN single point with Bader charges (20 atoms, 240 k-points, spin-polarised): 3.3 min on 16 vCPUs (AMD EPYC)."]}}